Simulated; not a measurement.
{"formula": "MgSnSb2", "space_group": "I-42d", "property": "self-trapping of a carrier as a small polaron", "of": {"carrier": "hole"}, "method": {"name": "r²SCAN+rVV10 supercell at one k-point, searched from several distortions in PBEsol, with the carrier's self-interaction avoided by taking its energy from an orbital of the distorted, neutral cell and its forces from a run with a twentieth of it", "program": "VASP 6.6.1, with our DFT code for the permittivities", "known_error": "In 34 cases in oxides and halides, of which only three were free holes, it agreed with measurement on whether a carrier traps itself."}, "notes": ["A starting distortion around a single atom was calculated for Sb and Sn, and for no other element.", "The values leave out spin–orbit coupling.", "The remaining notes are on the crystal's structure and ground state.", "Without spin–orbit coupling, a narrow gap in r²SCAN+rVV10 of a compound of Sb, Te, Hg or Tl can be too wide as well as too narrow.", "With spin–orbit coupling a gap in r²SCAN+rVV10 is usually too narrow, so it needn't be nearer the real one than the gap without."], "values": {"trapping_energy_eV": 0.0}, "structure": {"cell": {"a": 6.538, "c": 12.842}, "sites": [["Mg", "4a", 0, 0, 0], ["Sn", "4b", 0, 0, 0.5], ["Sb", "8d", 0.249, 0.25, 0.125]], "relaxed_in": "r²SCAN+rVV10", "starting_structure": "a calculated one, made by putting other elements into a structure from the Materials Project or the Crystallography Open Database and relaxing it with the learned potential PET-OMat"}, "ground_state": {"method": "r²SCAN+rVV10", "program": "our DFT code", "energy_above_hull_meV_per_atom": 22, "magnetic_order": "none"}, "notes_on_the_results": {"notes": ["The supercell has 48 atoms, and its images lie 12.2 Å apart. In that cell, at one mean-value k-point, away from Γ, VASP relaxed two starting distortions with PBEsol, in which none bound the hole, and then the likeliest of them with r²SCAN+rVV10. In r²SCAN+rVV10, at that k-point, the undistorted cell's highest filled orbital is 80% on Sb and 15% on Sn, counting only what lies within spheres about the atoms.", "No self-trapped hole was found. From the likeliest starting structure it spread too far to count as localised in both functionals, even when the forces that it exerts on the atoms were artificially increased. So the trapping energy is given as 0. A large polaron, wider than the cell, isn't ruled out."]}, "run_times": {"this_property": ["Our DFT code, r²SCAN single point, 2 runs (8 atoms): 6 s (32 k-points) and 10 s (147 k-points) on 4 vCPUs.", "Our DFT code, r²SCAN single point with band energies, 2 runs (8 atoms, 75 k-points): 9 s (bands at 3 k-points) and 23 s (bands at 61 k-points) on 4 vCPUs (Intel Xeon 6975P-C).", "Our DFT code, r²SCAN DFPT Γ-point phonons, permittivity and Born charges with their ground state (8 atoms, 75 k-points, further k-points of its own for the field's response): 1.9 min on 4 vCPUs (AMD EPYC 9R45)."]}}